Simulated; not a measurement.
{"formula": "Ge(SeO3)2", "space_group": "Pa-3", "property": "point defect", "of": {"defect": "Er on Ge's site"}, "method": {"name": "r²SCAN supercell at one k-point, searched from several starting structures in PBEsol, corrected for its size, and set against HSE06's band edges, with the 4f electrons of Er held in the core, as many as Er³⁺ has", "program": "VASP 6.6.1, with our DFT code for the band edges and the permittivity, and pydefect 0.10.1 for the correction", "known_error": "This sort of defect wasn't checked systematically, but donors' levels deeper than 0.1 eV were 0.4 eV from measured ones on average, and anion vacancies' 0.6 eV; any level at which the 4f shell of Er gains or loses an electron is missing, and so is any charge that needs one; formation energies were 0.5 eV off for Schottky and Frenkel pairs, nearly all in halides, and a like calculation of neutral oxygen vacancies was 0.8 eV off."}, "notes": ["Charges from +1 to −1 were calculated, in a supercell of 72 atoms whose images lie 11.0 Å apart. There, at one mean-value k-point, away from Γ, VASP relaxed seven defect structures with PBEsol, and then, with r²SCAN, the best at each charge that the defect held. A relaxation stops, often at its first step in the second functional, once it is predicted to gain under 4 meV more in the first or 8 meV in the second, and that gain is counted. One that runs out of steps may have up to 50 meV left. The size correction (after Kumagai and Oba) uses a static permittivity of 7.7.", "Only the nearest neighbours are listed, so longer bonds may be left out.", "The remaining notes are on the crystal's structure and ground state.", "The gap in r²SCAN is typically 20 to 30% too narrow, by our tests."], "caution": "Some of these results are doubtful; see the notes after them.", "structure": {"cell": {"a": 7.799}, "sites": [["Ge", "4a", 0, 0, 0], ["Se", "8c", 0.3297, 0.3297, 0.3297], ["O", "24d", 0.0279, 0.7384, 0.4699]], "relaxed_in": "r²SCAN", "starting_structure": "a calculated one from the Materials Project"}, "values": {"stable_charges": null, "transition_levels": null, "formation_energy_with_fermi_level_at_valence_band_top_eV": null, "formation_energy_with_fermi_level_in_mid_gap_eV": null}, "ground_state": {"method": "r²SCAN", "program": "our DFT code", "energy_above_hull_meV_per_atom": 5, "magnetic_order": "none"}, "notes_on_the_results": {"notes": ["The band edges are HSE06's, by our DFT code, 5.1 eV apart. Aligned by the mean electrostatic potential, HSE06's valence-band top lies 0.74 eV below r²SCAN's, and its conduction-band bottom 0.44 eV above r²SCAN's, whose gap is 3.91 eV with the supercell's settings. Unless it is said below, a deep level stays put while those edges move, so its depth changes by that edge's shift.", "The defect's levels aren't settled, since at a charge of +1 a run didn't finish or didn't settle.", "The study goes on without counting those runs of the defect, so none of the numbers below is settled. That leaves no calculated state at a charge of +1, though one there may be stable. It may lie far lower, so any formation energy below may be far too high, and any charge beyond those that were calculated is a guess. As the Fermi level rises through the gap, the defect's charge goes from 0 to −1. (0/−1) lies 0.36 eV above the valence-band top and 4.73 eV below the conduction-band bottom. At a charge of 0 the hole has a wide orbital made of the band's own states, so that hole's energy is counted from the valence-band top, and moves with it from r²SCAN to HSE06.", "At a charge of −1, it has 6 O at 2.16 Å, where Ge had 6 O at 1.89 Å. At a charge of 0, with one unpaired electron, it has 6 O at 2.16 Å, where Ge had 6 O at 1.89 Å.", "Formation energy, not settled: 2.08 eV with the Fermi level in mid-gap (4.26 eV at the valence-band top and −0.47 eV at the conduction-band bottom), under the conditions of growth that favour the defect most, with chemical potentials, counted from the elements at 0 K, of −9.49 eV for Er and −3.47 eV for Ge, in equilibrium with O₂ gas at 1000 K and 1 bar, elemental Se and solid Er₂(SeO₃)₃ from the Materials Project. Where the energy is below zero, the defect would form until it had moved the Fermi level.", "At a charge of 0 the defect can capture an electron from the conduction-band bottom, which frees 4.73 eV. Its luminescence isn't settled, since its levels aren't, so these numbers are only for information. The atoms then move, by 0.8 amu^½ Å in mass-weighted distance, and give 0.26 eV to phonons, so the emission peaks at 4.47 eV. Of that relaxation, 0.23 eV is the correction for the cell's size, mostly for the ions' polarisation beyond it. The motion and its forces are only those within the cell. They relax too little within the cell for the phonons' energy to be told from noise, but by a classical estimate the band is 0.27 eV wide at half its height at 300 K. As it came, that energy is 49 meV, for a Huang–Rhys factor of 5.2, which is only for information. The two states' parabolas cross 19.3 eV up, which is the classical barrier to capture without light. Any error in HSE06's gap passes into these energies.", "At a charge of +1 at least one starting structure didn't settle, or rearranged the whole cell, and is left out. The 4f electrons of Er are held in the core, so any band edge, level or trapping that they would bring is left out. Not every starting structure settled in the search for a distortion that traps a hole at a charge of −1, so a lower state at a charge of 0 may have been missed.", "These further numbers aren't settled. At a charge of 0 the search for a trapped hole found one that is bound by 1.26 eV, but without the hole that structure relaxes in PBEsol to 0.11 eV below the counted one at −1. The distortion that traps the hole costs 1.37 eV, so that its light would peak at 2.46 eV.", "The remaining notes are on the crystal's structure and ground state.", "The crystal lies 5 meV per atom above another structure of this formula, one from the Materials Project in space group P2_1/c."]}, "run_times": {"this_property": ["Our DFT code, r²SCAN single point (36 atoms, 3×3×3 k-mesh): 11 s on 4 vCPUs (AMD EPYC).", "Our DFT code, HSE06 single point with band energies (36 atoms, 3×3×3 k-mesh, bands at 1 k-point): 56 s on 16 vCPUs (AMD EPYC).", "Our DFT code, r²SCAN single point with band energies (36 atoms, 54 k-points, bands at 4 k-points): 21 s on 4 vCPUs (AMD EPYC).", "Our DFT code, r²SCAN DFPT Γ-point phonons, permittivity and Born charges with their ground state (36 atoms, 3×3×3 k-mesh, further k-points of its own for the field's response): 76 s on 16 vCPUs (AMD EPYC).", "pydefect, finite-size charge corrections, 11 runs: 2 to 3 s each on 4 vCPUs (AMD EPYC), summing to 24 s.", "Its runs, timed or not, include those on the perfect crystal, and any on an element, but not those behind its hull of competing phases."]}}